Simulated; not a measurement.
{"formula": "BaTaF7", "space_group": "Pa-3", "property": "doping limits", "method": {"name": "r²SCAN supercells of the charged native defects, at one k-point, corrected for their size, and set against HSE06's band edges", "program": "VASP 6.6.1, with our DFT code for the band edges and the permittivity, and pydefect 0.10.1 for the correction", "known_error": "Where two crystals' limits differed by 0.75 eV or more, the one with the lower value had reached the higher measured carrier density in 26 of 26 p-type pairs, mostly against three oxides, and 36 of 47 n-type ones, and in wide gaps the limits can be too hopeful by 0.7 eV or more."}, "notes": ["A limit is the Fermi level at which the first of these native defects costs nothing, and says nothing of whether a dopant dissolves or is shallow. The growth may be as rich in F as the element is at 0 K, and isn't limited by the hot gas.", "The remaining notes are on the crystal's structure and ground state.", "The gap of a halide in r²SCAN is typically 25 to 35% too narrow, by our tests."], "caution": "Some of these results are doubtful; see the notes after them.", "structure": {"cell": {"a": 9.908}, "sites": [["Ba", "4a", 0, 0, 0], ["Ba", "4b", 0.5, 0.5, 0.5], ["Ta", "8c", 0.2234, 0.2234, 0.2234], ["F", "8c", 0.3358, 0.3358, 0.3358], ["F", "24d", 0.0529, 0.1178, 0.2561], ["F", "24d", 0.1008, 0.1348, 0.7747]], "relaxed_in": "r²SCAN", "starting_structure": "a calculated one from the Materials Project"}, "values": {"host_band_gap_eV": 8.06, "p_type_limit_above_valence_band_eV": null, "n_type_limit_below_conduction_band_eV": 0.39, "growth_for_these_limits": "the best for each doping", "are_only_lower_bounds": true}, "ground_state": {"method": "r²SCAN", "program": "our DFT code", "energy_above_hull_meV_per_atom": 0, "magnetic_order": "none"}, "notes_on_the_results": {"notes": ["The limits are from vacancies of Ba, Ta and F; the vacancy of a whole TaF₇ ion; interstitial Ba, Ta and F; the antisites F on Ba, F on Ta, Ba on F, Ta on F and Ta on Ba. Net charges are in brackets, with any spin. With its electrons paired, each is taken at its usual charges, or, if it has none, at growing charges of both signs, up to one that is too great for it, and beyond 4 only as far as its ions' full charges lead. Unpaired electrons are tried where one of those states has a level for them. A listed state needn't be the defect's stable one anywhere in the gap, and at a high charge may include carriers that the host traps beside it. No molecular ion was calculated as an interstitial. The supercell has 72 atoms, and its images lie 9.9 Å apart. There, at one mean-value k-point, away from Γ, VASP relaxed 96 defect structures with PBEsol, and then, with r²SCAN, each defect's best at each charge that it held. A relaxation stops, often at its first step in the second functional, once it is predicted to gain under 4 meV more in the first or 8 meV in the second, and that gain is counted. One that runs out of steps may have up to 50 meV left. The size correction (after Kumagai and Oba) uses a static permittivity of 10.0.", "Aligned by the mean electrostatic potential, HSE06's valence-band top lies 1.09 eV below r²SCAN's, and its conduction-band bottom 0.48 eV above r²SCAN's, whose gap is 6.49 eV with the supercell's settings. These values leave out spin–orbit coupling, which narrows the ground state's gap by 0.06 eV. HSE06 can make a gap this wide too narrow, and both limits too hopeful. In our tests the limits were up to 0.7 eV too hopeful in main-group oxides and nitrides, and the gaps fell shortest in salts, while those of titanates and a tantalate were about right. The chemical potentials are bounded by the crystal's competing phases, calculated in our DFT code with r²SCAN at 0 K. Any lower form of its own formula is ignored.", "p-type limit: not settled, since a calculation gave no energy for interstitial Ta (5+), which might pin first. The structures that did settle put it at 1.18 eV or more, counted from the valence-band top into the gap. With the Fermi level at that value, the F vacancy (+) costs nothing. This is with chemical potentials, counted from the elements at 0 K, of −12.55 eV for Ba, −22.11 eV for Ta and 0.00 eV for F, in equilibrium with F₂ and solid BaF₂ from the Materials Project.", "In that growth, with the Fermi level at the valence-band top, the formation energies, in the order in which the donors would pin it, are −1.18 eV for the F vacancy (+), −2.11 eV for the TaF₇ vacancy (2+), −0.62 eV for interstitial F (+), −0.20 eV for Ta on Ba (3+), −0.14 eV for Ba on F (3+), 0.72 eV for F on Ta (+, spin 1/2), 5.44 eV for Ta on F (5+, spin 1/2), 8.77 eV for Ta on F (4+), 4.64 eV for Ba on F (2+, spin 1/2), 5.83 eV for Ta on Ba (2+, spin 1/2), 14.39 eV for Ta on F (3+, spin 1/2), 19.95 eV for Ta on F (2+), 11.42 eV for Ba on F (+) and 26.32 eV for Ta on F (+, spin 1/2). For interstitial Ba (2+), a lower form of Ta on F (4+) and Ta on F (6+) there is only a rough estimate from PBEsol, by which each would pin the Fermi level later. Around the F vacancy (+), one F atom nearby moves 1.9 Å, into the empty site (so that the vacancy is then on that atom's site), and then has 1 Ta at 1.88 Å.", "n-type limit: 0.39 eV, counted from the conduction-band bottom into the gap. With the Fermi level there, the Ba vacancy (2−) costs nothing. This is in the growth that favours n-type doping most, with chemical potentials, counted from the elements at 0 K, of −3.71 eV for Ba, 0.00 eV for Ta and −4.42 eV for F, in equilibrium with elemental Ta and solid BaF₂ from the Materials Project.", "In that growth, with the Fermi level at the conduction-band bottom, the formation energies, in the order in which the acceptors would pin it, are −0.77 eV for the Ba vacancy (2−), 0.22 eV for F on Ba (3−), 0.16 eV for interstitial F (−), 1.34 eV for the Ta vacancy (5−), 0.99 eV for the F vacancy (−), 9.44 eV for F on Ta (4−), 4.81 eV for F on Ba (2−, spin 1/2), 5.24 eV for Ta on F (2−), 11.93 eV for F on Ta (3−, spin 1/2), 5.25 eV for Ta on F (−, spin 1/2), 6.81 eV for the Ba vacancy (−, spin 1/2), 16.74 eV for F on Ta (2−), 9.68 eV for F on Ba (−) and 22.61 eV for F on Ta (−, spin 1/2). For the Ta vacancy (4−) and F on Ta (5−) there is only a rough estimate from PBEsol, by which each would pin the Fermi level later. Around the Ba vacancy (2−), its 14 nearest F (at first 2.73 to 3.19 Å away) move about 0.1 Å outwards.", "F on Ba (+), F on Ta (2+) and Ta on Ba (4+) are left out, since each doesn't hold that charge here, and takes electrons from the valence band or from distant atoms. Interstitial F (2−), F on Ba (4−), Ba on F (−), Ta on F (4−) and Ta on F (3−) are left out, since each doesn't hold that charge here, and gives electrons to the conduction band or to distant atoms. F on Ta (6−) is left out, since it gave no energy, so a limit may in truth lie deeper in the gap. Whether a defect holds a charge was tested only in PBEsol or r²SCAN, so a state that is left out might be held with the Fermi level between r²SCAN's band edge and HSE06's. The n-type limit lies beyond r²SCAN's own band edge, so such a state could pin the Fermi level sooner. One of the runs for each of F on Ta (2+), F on Ba (3−), F on Ta (2−) and F on Ta (4−) gave no usable energy, so a cheaper form may have been missed. A hole or an electron in a wide orbital that is made of a band's own states is taken to move with that band's edge from r²SCAN to HSE06. The formation energies above include that change, which is 1.09 eV for the Ba vacancy (−, spin 1/2).", "A self-trapped electron in the perfect crystal, which isn't counted here, costs nothing with the Fermi level 1.36 eV below the conduction-band bottom, so by this method it pins the Fermi level there first.", "The remaining notes are on the crystal's structure and ground state.", "Learned potentials relaxed some other structures of this formula and put them higher, and DFT didn't calculate them, so one may still be lower."]}, "run_times": {"this_property": ["Our DFT code, r²SCAN single point (72 atoms, 3×3×3 k-mesh): 11 s on 16 vCPUs (AMD EPYC).", "Our DFT code, HSE06 single point with band energies (72 atoms, 2×2×2 k-mesh, bands at 2 k-points): 5.7 min on 32 vCPUs (AMD EPYC).", "Our DFT code, r²SCAN single point with band energies (72 atoms, 3×3×3 k-mesh, bands at 4 k-points): 15 s on 16 vCPUs (AMD EPYC).", "Our DFT code, r²SCAN DFPT Γ-point phonons, permittivity and Born charges with their ground state (72 atoms, 3×3×3 k-mesh, further k-points of its own for the field's response): 5.8 min on 16 vCPUs (AMD EPYC).", "pydefect, finite-size charge corrections, 117 runs: 2 to 5 s each on 4 vCPUs, summing to 4.6 min.", "Its runs, timed or not, include those on the perfect crystal, and any on an element, but not those behind its hull of competing phases."]}}